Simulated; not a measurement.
{"formula": "Sb2S3", "space_group": "Pnma", "property": "sound speeds, the Debye temperature, and rough estimates of the thermal conductivity", "method": {"name": "Christoffel's equation for sound, starting from the crystal as relaxed in revPBE", "program": "dft", "in_general": "The elastic constants, from strained cells in the ground state's own method, give the speeds and the Debye temperature. Cahill's model gives the conductivity of a glass, and Slack's formula a rough one for the crystal, with no scattering calculated and the anharmonicity guessed from Poisson's ratio. In our test on 51 measured crystals, with r²SCAN's elastic constants, Slack's was typically off by a factor of 2.6, either way. The ground state's own program gives the stresses. Our own scripts fit the elastic constants to them, and apply the published formulas."}, "caution": "Some of these results are doubtful; see the notes after them.", "values": {"longitudinal_sound_speed_of_a_polycrystal_in_km/s": null, "shear_sound_speed_of_a_polycrystal_in_km/s": null, "Debye_mean_of_the_sound_speeds_in_km/s": null, "highest_sound_speed_in_any_direction_in_km/s": null, "lowest_sound_speed_in_any_direction_in_km/s": null, "acoustic_impedance_of_a_polycrystal_in_MRayl": null, "Debye_temperature_from_the_elastic_constants_in_K": null, "least_lattice_thermal_conductivity_at_300_K_by_Cahill's_model_in_W/(m_K)": null, "lattice_thermal_conductivity_at_300_K_by_Slack's_formula_in_W/(m_K)": null}, "structure": {"cell": {"a": 15.58, "b": 3.888, "c": 11.357}, "sites": [["Sb", "4c", 0.035, 0.25, 0.164], ["Sb", "4c", 0.392, 0.25, 0.9621], ["S", "4c", 0.036, 0.25, 0.6252], ["S", "4c", 0.1591, 0.25, 0.3129], ["S", "4c", 0.3963, 0.25, 0.5517]], "relaxed_in": "revPBE", "starting_structure": "a measured one from the Crystallography Open Database"}, "notes_on_the_results": {"notes": ["Sound, from the elastic constants by the DFT code's revPBE: there are no speeds to give.", "Elastic constants in GPa (atoms relaxed under strains of about 1%, x along a and y in the plane of a and b): C₁₁ = 1.1, C₁₂ = 1.0, C₁₃ = 1.2, C₂₂ = 55.9, C₂₃ = 8.1, C₃₃ = 13.1, C₄₄ = 15.8, C₅₅ = 1.0, C₆₆ = −0.3.", "No moduli are given, since the strain ε₆ costs too little to tell whether the crystal is mechanically stable."], "on_the_method": {"caveats": ["Its layers, chains or molecules are all but unbound in this functional, so its volume probably depends on where the relaxation stopped."]}}, "run_times": {"this_calculation": ["revPBE relaxation in a fixed cell for the elastic constants, 7 runs (20 atoms, 36 k-points): from 14 s (3 steps) to 2.5 min (7 steps) on 16 vCPUs (Intel Xeon), summing to 8.0 min."]}}